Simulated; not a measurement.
{"material": "amorphous Mo₅₀Si₃₂Ta₁₈", "nominal_atomic_percent": {"Mo": 50.0, "Si": 32.0, "Ta": 18.0}, "how_its_cells_were_made": "The learned potential PET-MAD-S 1.6 cooled 6 melts of about 100 atoms (starting temperature 2600 to 2900 K) at 29 to 32 K/ps, with its pressure corrected to DFT's, to 45% of their starting temperature, and then to 300 K in a few ps. VASP, in r²SCAN at one k-point, without spin, then relaxed each glass's atoms and volume at 0 K. So fast a quench leaves more disorder than a real glass has, and the composition may really crystallise or unmix.", "cell": "Number 3 of 6. One cell's values scatter about the glass's.", "atoms_in_the_cell": {"Mo": 50, "Si": 32, "Ta": 18}, "structure": {"method": "A learned potential's quench, relaxed in r²SCAN by VASP.", "cubic_cell_side_angstrom": 11.543, "positions_angstrom": {"Mo": [[11.49, 3.19, 2.03], [7.01, 9.1, 2.97], [7.99, 11.46, 1.01], [8.12, 3.97, 4.78], [6.73, 1.1, 6.3], [2.81, 5.45, 8.47], [2.0, 1.64, 1.27], [4.04, 1.39, 5.73], [6.84, 6.21, 3.11], [4.08, 9.72, 2.78], [1.36, 5.17, 6.15], [9.6, 9.07, 4.58], [2.71, 9.84, 6.02], [0.28, 3.24, 11.04], [3.97, 3.98, 6.23], [11.13, 3.0, 4.77], [2.42, 4.38, 1.38], [7.21, 10.2, 5.61], [1.71, 7.85, 10.08], [2.09, 2.87, 3.87], [8.57, 6.03, 9.19], [9.6, 6.1, 4.67], [5.94, 5.52, 5.62], [10.95, 0.86, 0.75], [1.22, 0.4, 5.35], [6.92, 3.71, 2.4], [5.97, 0.58, 3.2], [6.13, 9.9, 10.23], [10.03, 7.35, 7.08], [4.33, 3.31, 11.08], [2.21, 0.68, 8.0], [2.33, 7.72, 4.37], [3.73, 5.28, 3.94], [10.11, 7.4, 0.09], [0.09, 10.21, 8.14], [10.17, 0.02, 5.3], [4.82, 10.66, 7.5], [5.57, 7.77, 0.79], [8.74, 2.76, 0.47], [1.65, 10.99, 10.76], [4.23, 6.1, 10.75], [11.45, 7.71, 2.71], [11.48, 5.6, 9.09], [1.69, 10.46, 2.21], [9.31, 0.41, 8.13], [5.15, 8.27, 5.31], [8.6, 9.02, 9.37], [4.17, 0.42, 0.7], [7.41, 3.42, 7.64], [1.16, 3.31, 8.62]], "Si": [[4.93, 5.25, 1.5], [9.29, 9.7, 7.0], [2.55, 9.82, 8.65], [4.91, 10.71, 4.94], [0.05, 7.4, 5.19], [4.61, 7.38, 3.04], [9.1, 2.14, 6.17], [6.43, 7.31, 9.97], [0.21, 5.67, 1.01], [9.77, 4.88, 11.07], [3.58, 6.56, 6.32], [0.15, 0.86, 3.16], [8.02, 5.75, 6.81], [4.12, 0.04, 9.74], [0.75, 8.86, 0.6], [9.08, 0.75, 10.53], [6.3, 1.91, 0.77], [8.3, 11.14, 3.58], [5.83, 2.93, 4.7], [1.84, 5.33, 10.73], [0.51, 9.74, 4.35], [7.18, 10.72, 8.08], [10.86, 7.97, 9.26], [11.52, 0.98, 9.59], [11.33, 1.6, 7.15], [3.27, 0.56, 3.38], [8.02, 8.91, 0.41], [2.46, 1.88, 10.29], [8.94, 7.53, 2.48], [7.61, 7.65, 5.04], [1.86, 2.64, 6.34], [5.85, 10.26, 1.16]], "Ta": [[6.9, 8.09, 7.53], [10.25, 4.44, 6.93], [4.41, 2.49, 8.43], [6.64, 1.2, 9.75], [6.9, 3.93, 10.43], [10.55, 10.19, 10.71], [4.22, 7.95, 8.49], [1.34, 7.73, 7.36], [0.85, 5.4, 3.51], [9.59, 2.97, 9.21], [10.06, 9.93, 1.99], [9.51, 4.9, 2.34], [5.66, 5.4, 8.28], [2.56, 7.06, 1.45], [4.39, 2.76, 2.46], [7.6, 6.13, 0.5], [3.58, 9.32, 11.38], [9.15, 1.89, 3.15]]}}, "density": {"method": "The volume that VASP's r²SCAN gave after the learned potential's quench.", "known_error": "Against 31 measured amorphous metals it was 3% high on average, and its root-mean-square error in a change was 9%.", "g_per_cm3": 9.67}, "resistivity": {"method": "Calculated by the Kubo–Greenwood formula, in r²SCAN without spin, by our plane-wave PAW DFT code, at 500 eV on a shifted 3×3×3 mesh. The formula's delta function is broadened to a half-width of 0.1 eV at 1/e of its height. The conductivity is averaged over the axes. The structure is VASP's relaxed one, with no thermal motion, so the temperature enters only by the Fermi function. Spin–orbit coupling, localisation beyond the cell, and a real sample's impurities, voids and surfaces are left out.", "known_error": "It narrowly missed our bar on 93 measured amorphous metals with under 40% of Mn, Fe and Co. It was about 10% low on average, and the root-mean-square error of the logarithm was 26% (32% among films), against 53% for one constant. By a split made afterwards, the 71 that are based on transition metals give 21% against 28%, with 83% of clearly different pairs in the right order, where our bar is 85%. All ten that measure over 300 µΩ cm came out at 0.4 to 0.7 of that. Only one of the 93 held nitrogen, and none was a boride or phosphide of an early transition metal.", "at_300_k_microohm_cm": 174.0, "at_other_broadenings_microohm_cm": {"0.05 eV": 179.0, "0.2 eV": 178.0, "0.4 eV": 166.0}, "notes_on_the_results": {"cautions": ["Among the checked alloys that were calculated at 100 to 200 µΩ cm, one constant did as well as this method (22%), so a small difference from another such alloy may not be real."]}}, "density_of_states": {"method": "Our sums over the same levels, in r²SCAN without spin, by our plane-wave PAW DFT code, each broadened by exp(−x²/s²) with s = 0.15 eV, and counting both spins.", "known_error": "It wasn't checked against measurements. A measured Sommerfeld coefficient is larger than the bare one, by the electrons' coupling to vibrations and spins.", "at_the_fermi_level_per_ev_and_atom": 0.58}, "run_times": ["r²SCAN ground state and Kubo–Greenwood sums in our DFT code (100 atoms): 165 s on 16 vCPUs (AMD EPYC)."]}